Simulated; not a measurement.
{"formula": "MnO", "space_group": "Fm-3m", "property": "relaxed structure and ground state", "method": {"name": "r²SCAN+U (U = 1.7 eV on Mn)", "program": "dft", "in_general": "The crystal is relaxed with density functional theory in a plane-wave PAW code, using r²SCAN+U, with spin. That is r²SCAN, a meta-GGA functional, with Dudarev's U of 1.4 eV on Ti, 1 eV on V, 1 eV on Cr, 1.7 eV on Mn, 2.5 eV on Fe, 2.3 eV on Co, 2.4 eV on Ni, 2.7 eV on Mo and 3 eV on W. DFT starts from a learned potential's guess (PET-MAD or PET-OMat) where that lies near the starting structure, and from the starting structure too where the guess goes far. A few collinear magnetic orders are tried wherever a moment survives, and the relaxation keeps the starting symmetry unless such an order, or an order of the orbitals, lowers it. All this is at 0 K, for perfectly ordered crystals, without zero-point energy, spin–orbit coupling or long-range dispersion forces. Each U acts on the metal's d orbitals, made orthogonal to its neighbours' orbitals. Shinagawa et al. fitted the values to oxides' enthalpies and cathodes' voltages (2026, arXiv:2611.35542), and we refitted V's and Fe's to measured enthalpies, since theirs act on other orbitals and are too strong on these. With a U the d electrons can settle in several states. So where a magnetic ion's electrons have a choice of orbitals, or a magnet has little or no gap, the DFT code searches for the lowest state within the cell. Where its orbitals have less symmetry than the crystal, the atoms are free to follow. Bonding puts some charge into orbitals that are formally empty, most often under 0.4 of an electron for each orbital and spin, but up to about 0.75 in those that point at the anions around trivalent or tetravalent Mn or Ni. So a d shell's printed occupations add up to more than its ion's count, by about 0.3 for a divalent ion in an oxide, 1 for a trivalent one, 2 for a tetravalent one, and 2 to 4.5 where it is formally empty.", "caveats": ["The reference energies of O₂, F₂, Cl₂ and each metal with a U, and most values of U, were fitted to measured formation enthalpies, which may have included this crystal's."]}, "structure": {"cell": {"a": 4.442}, "sites": [["Mn", "4a", 0, 0, 0], ["O", "4b", 0.5, 0.5, 0.5]], "relaxed_in": "r²SCAN+U (U = 1.7 eV on Mn)", "starting_structure": "a measured one from the Crystallography Open Database", "before_relaxation": {"space_group": "Fm-3m", "cell": {"a": 4.446}, "sites": [["Mn", "4a", 0, 0, 0], ["O", "4b", 0.5, 0.5, 0.5]]}}, "values": {"volume_Å3_per_atom": 10.96, "density_g_per_cm3": 5.38, "formation_energy_eV_per_atom": -1.97, "band_gap_eV": 2.09, "least_direct_gap_eV": 2.7, "magnetic_order": "antiferromagnetic", "net_spin_moment_μB_per_formula_unit": 0.0, "largest_atomic_spin_moment_μB": 4.25}, "measured": ["Measured at an unlisted temperature: a = 4.446 Å (Zhang, Physics and Chemistry of Minerals, 1999; COD 9006658). The relaxed volume is 0.3% smaller."], "notes_on_the_results": {"notes": ["Relaxed MnO: space group Fm-3m, 2 atoms in the primitive cell, 10.96 Å³ per atom, 5.38 g/cm³", "Neighbours: Mn has 6 O at 2.22 Å [MnO₆ octahedron]. O has 6 Mn at 2.22 Å. The shortest Mn–Mn distance is 3.14 Å.", "Formation energy: −1.970 eV per atom, from Mn's fitted energy and O₂'s fitted energy.", "Magnetism: antiferromagnetic, with no net moment. Spins are opposed in half of the Mn–Mn pairs at 3.14 Å and in all at 4.44 Å. The spins form alternating (111) layers, 2.6 Å apart. The pairs that O bridges at over 140° are Mn–O–Mn at 4.44 Å (180°), all opposed. The moments within atomic spheres, whose radii are about 0.4 of each atom's shortest bond and so grow with it, are Mn ±4.25 μB.", "This is the lowest state found from six collinear starts. On the structure relaxed from parallel spins, rougher runs with fewer k-points give the states these energies in meV per Mn, by the share of Mn–Mn pairs that are opposed: this order (half at 3.16 Å and all at 4.47 Å), −65; 2/3 at 3.16 Å and 1/3 at 4.47 Å, −52; 1/4 at 3.16 Å and half at 4.47 Å, −36; 2/3 at 3.16 Å and none at 4.47 Å, −35; parallel, 0. With each relaxed and with the full k-points, this state lies 71 meV per Mn below parallel spins. The list leaves out further states, from −33 up.", "This order strains the crystal by up to 1.4%, which is averaged out in the structure above.", "Occupations of the d shells' natural orbitals, out of 1 for each spin, with U = 1.7 eV on Mn: Mn, majority 1.00 × 3, 0.99 × 2 and minority 0.10 × 2, 0.04 × 2, 0.03.", "Band gap (r²SCAN+U): 2.09 eV, indirect. The least direct gap is 2.70 eV. That is in the zone of the magnetic cell, which is twice as large as the crystal's primitive cell and folds its bands."]}, "run_times": {"this_calculation": ["r²SCAN+U single point, 12 runs (spin-polarised): from 1 s (2 atoms, 7×7×7 k-mesh) to 5 s (4 atoms, 864 k-points) on 4 vCPUs (Intel Xeon), summing to 41 s.", "r²SCAN+U search for the lowest filling of the orbitals (2 atoms, 5×5×5 k-mesh, spin-polarised, light settings): 1 s on 4 vCPUs (Intel Xeon).", "r²SCAN+U relaxation, 2 runs (spin-polarised): 6 s (2 atoms, 9×9×9 k-mesh, 4 steps) and 7 s (4 atoms, 196 k-points, 5 steps) on 4 vCPUs (Intel Xeon).", "r²SCAN+U single point with band energies, 2 runs (4 atoms, 864 k-points, spin-polarised): 5 s (bands at 18 k-points) and 8 s (bands at 150 k-points) on 4 vCPUs (Intel Xeon).", "Together these used 4.5 vCPU-minutes."]}}